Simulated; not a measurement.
{"formula": "Bi2MoO6", "space_group": "Pbca", "property": "refractive index and optical absorption", "method": {"name": "r²SCAN by independent particles, moved to HSE06's gap, without excitons, local fields, phonons or spin–orbit coupling", "program": "dft", "known_error": "In our tests on 54 crystals with direct gaps over 1.2 eV, it missed the refractive index measured below the gap by 3% on average, while Abbe numbers were about a quarter too high, and absorption near the edge was often only half the measured."}, "notes": ["If p, d or f levels of Bi form a band edge, spin–orbit coupling mixes them, which can brighten a weak or forbidden transition, though not one that parity forbids, and can shrink the spread between polarisations."], "caution": "Some of these results are doubtful; see the notes after them.", "structure": {"cell": {"a": 5.366, "b": 5.353, "c": 16.778}, "sites": [["Bi", "8c", 0.0207, 0.0619, 0.3272], ["Mo", "4a", 0, 0, 0], ["O", "8c", 0.0707, 0.5028, 0.3905], ["O", "8c", 0.2126, 0.7185, 0.0166], ["O", "8c", 0.2418, 0.705, 0.7503]], "relaxed_in": "r²SCAN", "starting_structure": "a calculated one from the Alexandria database"}, "values": {"refractive_index_at_long_wavelengths": 2.74, "electronic_permittivity": 7.51, "refractive_index_at_589_nm": 3.13, "refractive_index_at_589_nm_by_polarisation": {"along a": 3.0, "along b": 3.42, "along c": 2.96}, "birefringence_at_long_wavelengths": 0.035, "birefringence_at_589_nm": 0.459, "abbe_number": null, "onset_of_direct_absorption_at_1_per_μm_eV": 1.53, "onset_above_band_gap_eV": 0.54, "onset_of_direct_absorption_at_10_per_μm_eV": 2.9, "direct_absorption_at_589_nm_per_μm": 2.8, "efficiency_of_an_ideal_solar_cell_0.5_μm_thick_by_direct_absorption_percent": 19.7}, "ground_state": {"method": "r²SCAN", "program": "dft", "energy_above_hull_meV_per_atom": 56, "magnetic_order": "none"}, "notes_on_the_results": {"notes": ["Every transition is moved up by 0.49 eV, which makes the least direct gap 1.18 eV, as in HSE06. The band gap in HSE06 is 0.99 eV, and without phonons nothing is absorbed between the two.", "The transition across r²SCAN's least direct gap, at Γ, is weak: its Kane energy 2|p|²/m is 0.07 eV, as a mean over polarisations (0.00 along a, 0.06 along b and 0.15 along c). That is summed over the 2 transitions within about 0.03 eV of the lowest. The first transition at that point whose mean Kane energy is 1 eV or more lies 0.93 eV higher.", "Direct absorption that is under 1 per μm, but can still matter in a thick piece, begins at the least direct gap of 1.18 eV.", "Some polarisation reaches 1 per μm at 1.30 eV, and at 2.81 eV all of them do, a spread of 1.51 eV. By axis, it is first reached at 1.30 eV along a, 1.58 eV along b and 2.81 eV along c.", "Up to 8 eV, the mean ε₂, smoothed by 0.1 eV, has peaks of 12 at 4.1 eV and 7.6 at 6.4 eV.", "Light of 589 nm lies above the direct gap, so the index there is the real part of a complex one, which we haven't tested and which can change fast with the wavelength. The mean index rises by 0.1043 from 656 to 486 nm, for an Abbe number of 20.5, which doesn't count, since the crystal absorbs at or near those wavelengths.", "Sunlight (AM1.5G) offers 48.6 mA/cm² above the band gap of 0.99 eV, of which a film 500 nm thick on a mirror, with no reflection at its front, absorbs 30.9 by direct transitions. With only the radiative loss of a perfect absorber with that gap, a film's efficiency would be 19.7%.", "Spin–orbit coupling, which is left out, widens the least direct gap by 0.05 eV, and may move the onsets by as much.", "The onsets share the error of HSE06's gap. In our tests on 27 semiconductors to which it gave under 1 eV, HSE06 missed the measured gap by 0.2 eV on average.", "The remaining notes are on the crystal's structure and ground state.", "The crystal lies 56 meV per atom above another structure of this formula, a measured one (COD 9011351) in space group Pca2_1.", "The ground state's band edges weren't searched for again with spin–orbit coupling, so its gap with that may be too wide.", "In r²SCAN, a gap as narrow as this crystal's is often half the real one, or less."]}, "run_times": {"this_property": ["HSE06 single point with band energies (36 atoms, 36 k-points, bands at 5 k-points): 73 s on 32 vCPUs (AMD EPYC).", "HSE06 single point (36 atoms, 36 k-points): 60 s on 32 vCPUs (AMD EPYC).", "r²SCAN single point with independent-particle optics (36 atoms, 80 k-points, 40-point k-mesh for the optics, 285 bands, k·p interpolation between the k-points): 69 s on 16 vCPUs (AMD EPYC).", "r²SCAN single point with independent-particle optics (36 atoms, 80 k-points, 1 k-point for the optics, 66 empty bands): 29 s on 16 vCPUs (AMD EPYC).", "Together these used 97 vCPU-minutes."]}}